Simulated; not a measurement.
{"material": "amorphous Al₅₄B₄₆ oxide", "nominal_atomic_percent": {"Al": 21.6, "B": 18.4, "O": 60.0}, "how_its_cells_were_made": "The learned potential PET-MAD-S 1.6 cooled 6 melts of about 100 atoms (starting temperature 3200 to 3500 K) at 89 to 97 K/ps, with its pressure corrected to DFT's, to 45% of their starting temperature, and then to 300 K in a few ps. VASP, in r²SCAN+rVV10 without spin, then relaxed each glass's atoms and volume at 0 K. Springs kept the hot anions from pairing. So fast a quench leaves more disorder than a real glass has, and the composition may really crystallise or unmix.", "cell": "Number 3 of 6. One cell's values scatter about the glass's.", "atoms_in_the_cell": {"Al": 22, "B": 18, "O": 60}, "structure": {"method": "A learned potential's quench, last relaxed in r²SCAN+rVV10 by our DFT code.", "cubic_cell_side_angstrom": 10.266, "positions_angstrom": {"Al": [[0.96, 2.8, 2.4], [2.47, 8.49, 8.77], [0.7, 0.38, 0.21], [1.22, 5.86, 4.64], [4.98, 3.66, 7.28], [4.83, 7.45, 0.64], [3.73, 8.91, 5.75], [7.05, 8.49, 6.48], [2.58, 5.77, 9.76], [3.67, 0.92, 7.79], [4.26, 8.0, 3.2], [6.06, 0.81, 6.72], [6.09, 6.74, 8.56], [4.24, 4.37, 4.77], [3.45, 4.94, 2.15], [8.11, 5.94, 4.22], [9.39, 1.52, 6.24], [6.47, 3.42, 2.52], [10.12, 9.18, 5.44], [7.48, 0.59, 4.26], [6.83, 9.28, 1.42], [8.59, 1.14, 1.57]], "B": [[8.91, 7.45, 1.86], [2.47, 4.54, 7.21], [8.76, 1.85, 9.09], [3.26, 0.27, 0.11], [0.63, 0.22, 2.98], [0.98, 6.59, 1.78], [9.2, 3.92, 2.58], [1.13, 0.38, 7.74], [6.43, 9.52, 9.2], [8.88, 7.25, 7.39], [1.5, 8.21, 3.95], [6.93, 2.96, 5.28], [9.22, 4.11, 5.37], [6.94, 2.88, 0.12], [2.66, 2.33, 0.95], [5.28, 4.89, 10.02], [0.91, 6.29, 7.54], [5.58, 6.85, 5.65]], "O": [[8.9, 8.37, 6.52], [1.47, 6.85, 8.64], [0.97, 7.65, 5.19], [9.42, 1.76, 7.96], [1.25, 1.33, 3.35], [9.97, 3.05, 5.59], [1.63, 5.5, 6.58], [4.96, 5.64, 5.67], [1.33, 2.08, 0.65], [4.96, 4.16, 3.08], [7.99, 8.06, 1.09], [2.7, 3.25, 1.97], [3.36, 3.83, 6.45], [4.89, 7.87, 4.81], [5.57, 3.26, 5.63], [7.66, 2.7, 9.25], [2.28, 9.88, 0.76], [8.71, 7.16, 3.17], [3.67, 1.56, 0.47], [7.43, 1.91, 6.18], [7.16, 2.23, 1.31], [1.38, 7.02, 3.07], [2.85, 8.74, 4.03], [5.41, 4.91, 8.47], [0.95, 9.78, 8.85], [0.5, 0.16, 6.54], [9.36, 2.56, 2.34], [2.44, 4.46, 8.54], [6.75, 9.83, 7.87], [0.59, 9.32, 3.74], [6.61, 9.86, 5.39], [5.81, 8.33, 9.48], [5.09, 1.99, 7.88], [6.04, 3.84, 0.41], [10.12, 7.07, 1.22], [7.57, 0.07, 2.6], [6.75, 0.03, 10.25], [9.25, 1.14, 10.16], [6.92, 2.32, 3.93], [9.08, 0.35, 4.9], [3.7, 10.02, 9.17], [0.19, 4.44, 2.71], [2.03, 1.39, 7.83], [7.75, 7.1, 8.06], [7.82, 4.17, 5.32], [2.69, 4.98, 4.01], [5.91, 6.16, 0.03], [3.95, 4.83, 0.29], [4.13, 6.62, 2.17], [5.55, 7.53, 6.99], [7.97, 4.54, 2.76], [2.72, 8.61, 7.08], [7.03, 6.91, 5.27], [9.72, 5.35, 4.94], [10.14, 0.1, 1.81], [5.2, 8.78, 1.88], [4.35, 0.23, 6.29], [9.86, 6.33, 7.36], [3.42, 7.39, 9.83], [1.83, 5.74, 1.14]]}}, "density": {"method": "The volume that VASP's r²SCAN+rVV10 gave after the learned potential's quench.", "known_error": "It was 4% from the measured density (root mean square) in 45 oxide glasses and dense films.", "g_per_cm3": 2.68}, "thermal_conductivity": {"method": "Calculated by the harmonic theory of Allen and Feldman, in r²SCAN+rVV10 without spin, by our plane-wave PAW DFT code. That relaxed the cell's atoms again at its volume, to 0.003 eV/Å, and found its force constants by perturbation theory, at 500 eV and Γ. They were interpolated to 4×4×4 wavevectors, with the long-ranged forces of the Born charges. A mode's diffusivity sums its couplings to the others by the heat flux, and we gave that sum's delta function a Gaussian's standard deviation of 1.8 meV, which is four spacings of the lower half of the modes. The modes have Bose–Einstein statistics, and the structure is frozen at every temperature. Anharmonicity, the long free paths of sound waves, any electrons' heat and a film's interfaces are left out.", "known_error": "It usually reads low, and it failed its check on films. For about 55 bulk oxide glasses at room temperature, it gave a median 0.8 of the measured value, and 0.65 to 1.1 for eight in ten. About a quarter of those were measured as diffusivities, which we multiplied by our own heat capacities. For 19 oxide and nitride films the median was 0.8 too, but that range was 0.5 to 1.6, and it predicted the changes between one laboratory's films no better than assuming none. In–Zn and In–Ga–Zn oxides read 0.45 to 0.75, and no oxide of Hf or Zr could be checked. Other temperatures are nearly unchecked, and the cold values can be much lower still, as Si₃N₄'s was at 100 K.", "at_300_k_w_per_m_k": 1.04, "along_x_y_and_z_at_300_k_w_per_m_k": [1.08, 0.952, 1.08], "by_temperature_w_per_m_k": {"100 K": 0.42, "150 K": 0.641, "200 K": 0.813, "250 K": 0.942, "300 K": 1.04, "400 K": 1.17, "500 K": 1.24, "600 K": 1.29}}, "dielectric_response": {"method": "Perturbation theory in r²SCAN+rVV10 by our DFT code, on a shifted 2×2×2 mesh, with the ions' part from the harmonic modes at Γ. One soft mode can dominate that part in a cell.", "known_error": "These weren't themselves checked against measurements. In 356 oxide cells both constants were a median 2% above those of a method in VASP, whose static constant erred by about 25% against measured oxides. That one was 1.6 to 1.8 times too high for five of nine films with much La or Zr, and only 0.4 to 0.6 of the four highest measured constants, those of Nb₂O₅, SrTa₂O₆, LaLuO₃ and a bismuth borate.", "electronic_dielectric_constant": 2.55, "static_dielectric_constant": 8.67, "mean_born_charges_e": {"Al": 2.8, "B": 2.21, "O": -1.69}}, "run_times": ["r²SCAN+rVV10 relaxation, perturbation theory with a field and Allen–Feldman sums in our DFT code (100 atoms): 304 s on 16 vCPUs (AMD EPYC)."]}